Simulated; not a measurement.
{"formula": "Ba2B12H12", "space_group": "Fm-3", "property": "relaxed structure and formation energy", "method": {"name": "r²SCAN", "program": "dft", "known_error": "On compounds other than oxides and halides in our tests, it missed measured formation enthalpies by 0.06 eV per atom and volumes by 1.6% on average. Its competing phases and elements may have used any of our builds. Put on one zero, their energies agreed within 0.13 meV per atom in nine of ten, but about one magnetic run in fifty ended in another state."}, "notes": ["A learned potential took the relaxation's first steps, and DFT finished it. No distortion of lower symmetry was looked for, except any that an order of spins or orbitals brings, so the crystal may be unstable against one.", "The hull is built from a list of measured and predicted phases of these elements, in the same method. Most of those were relaxed by a learned potential and then loosely by DFT, which in a few left the potential's cell as it was.", "The formula unit of a net moment is BaB₆H₆.", "The states at the Fermi level are averaged over about 0.1 eV.", "The formation energy leaves out zero-point energy, which matters with so much hydrogen.", "The formation energy is relative to bcc Ba, α-rhombohedral B and H₂ molecules.", "Our list of phases has no other structure of this formula, so none was compared."], "caution": "Some of these results are doubtful; see the notes after them.", "structure": {"cell": {"a": 10.458}, "sites": [["Ba", "8c", 0.25, 0.25, 0.25], ["B", "48h", 0, 0.0851, 0.1377], ["H", "48h", 0, 0.1398, 0.2393]], "relaxed_in": "r²SCAN", "before_relaxation": {"source": "a guess, made by putting other elements into another crystal's structure, and relaxing or resizing it with learned potentials", "space_group": "Fm-3", "cell": {"a": 10.264}, "sites": [["Ba", "8c", 0.25, 0.25, 0.25], ["B", "48h", 0, 0.086, 0.1402], ["H", "48h", 0, 0.1418, 0.244]]}}, "values": {"formation_energy_eV_per_atom": -0.321, "energy_above_hull_meV_per_atom": 120, "cohesive_energy_eV_per_atom": 4.41, "band_gap_eV": 0.0, "states_at_fermi_level_per_eV_per_atom": 0.4, "unenhanced_sommerfeld_coefficient_mJ_per_K2_per_mol_of_atoms": 0.95, "density_g_per_cm3": 2.42, "volume_Å3_per_atom": 11.0, "magnetic_order": "ferromagnetic", "kind_of_order_is_decided_in_this_method": true, "net_moment_μB_per_formula_unit": 0.88, "dimensions_of_bonding": 3, "is_polar": false, "nearest_neighbours_Å": {"B–H": 1.21, "Ba–H": 2.86}, "neighbours": {"Ba": "12 H at 2.86 Å [distorted BaH₁₂ icosahedron]", "B": "1 H at 1.21 Å and 5 B at 1.78 Å", "H": "1 B at 1.21 Å and 2 Ba at 2.86 Å"}, "lowest_mixture_of_other_formulas": [{"formula": "BaB12H12", "space_group": "P31c", "share_of_atoms": 0.481, "formation_energy_eV_per_atom": -0.401, "structure_is_from": "the Materials Project"}, {"formula": "Ba(BH4)2", "space_group": "Pbcn", "share_of_atoms": 0.317, "formation_energy_eV_per_atom": -0.462, "structure_is_from": "the Materials Project"}, {"formula": "BaB6", "space_group": "Pm-3m", "share_of_atoms": 0.202, "formation_energy_eV_per_atom": -0.503, "structure_is_from": "the Materials Project"}], "energy_above_that_mixture_meV_per_atom": 120}, "notes_on_the_results": {"notes": ["Through its 12 H, Ba shares edges with 6 Ba. That count leaves out B.", "The relaxed crystal is itself among the listed phases, one built by analogy with a form of KB₆H₆.", "DFT often gives a metal weak moments that the real one lacks, so this one's may not be real.", "Its Fermi level lies about 0.8 eV above a gap of about 5.4 eV, with 2 electrons between them for every 26 atoms."]}, "run_times": {"relaxation_and_ground_state": ["The learned potential PET-MAD, first guess at the structure, which DFT may not use (26 atoms): 14 s on 4 vCPUs (Intel Xeon).", "r²SCAN single point, 2 runs (26 atoms): 4 s (5×5×5 k-mesh, light settings) and 7 s (4×4×4 k-mesh, spin-polarised) on 4 vCPUs (AMD EPYC).", "r²SCAN single point, 8 runs: from 5 s (26 atoms, 5×5×5 k-mesh, spin-polarised, light settings) to 16 s (52 atoms, 64 k-points, spin-polarised, light settings) on 16 vCPUs (AMD EPYC), summing to 71 s.", "r²SCAN relaxation, 2 runs (26 atoms, 5×5×5 k-mesh): 7 s (6 steps) and 13 s (spin-polarised, 8 steps) on 16 vCPUs.", "r²SCAN single point with band energies (26 atoms, 7×7×7 k-mesh, bands at 54 k-points, spin-polarised): 12 s on 16 vCPUs (AMD EPYC).", "Together these used 29 vCPU-minutes."]}}